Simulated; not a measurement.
{"formula": "ZrCrSi", "space_group": "I4/mmm", "property": "electric field gradients and quadrupole couplings", "method": {"name": "r²SCAN", "program": "dft", "known_error": "In our tests on 74 crystals, none a known magnet or with a U, 83 quadrupole couplings lay typically 10% from the measured ones, but small ones can be far off, and in four salts with nearly degenerate d orbitals Fe's Mössbauer splittings were mostly 1.6 to 3 times too large."}, "notes": ["The gradients are for atoms at rest. Vzz is the tensor's principal value of largest size. A coupling is the size of eQVzz/h, for the isotope's tabulated quadrupole moment Q (Stone, IAEA, INDC(NDS)-0833, 2021).", "The gradients are those of the magnetic state, whose order, uneven filling of the orbitals or slight distortion can give a site a gradient or an asymmetry that the structure's symmetry forbids. Where it makes a site's atoms differ, the largest is given. An NQR line leaves out the hyperfine field of that order, which would split it.", "The remaining notes are on the crystal's structure and ground state.", "r²SCAN puts the magnetic metals Cr, Fe and Co too low in energy beside many of their compounds, so one that has been made can seem unstable, most of all where that element is among its competing phases.", "r²SCAN can give a metal moments that are too large, or that the real one lacks, and can choose the wrong order.", "r²SCAN's large moments on Cr made several metals' volumes over 5% too large in our tests."], "caution": "Some of these results are doubtful; see the notes after them.", "values": {"sites": {"Zr": {"Vzz_1e21_V_per_m2": -1.43, "asymmetry": 0.0, "isotope": "91Zr", "quadrupole_coupling_size_MHz": 6.07, "highest_NQR_line_MHz": 1.82}, "Cr": {"Vzz_1e21_V_per_m2": -0.14, "asymmetry": 0.64, "Vzz_axis": "at right angles to c", "isotope": "53Cr", "quadrupole_coupling_size_MHz": 0.509, "highest_NQR_line_MHz": 0.271}, "Si": {"Vzz_1e21_V_per_m2": 0.57, "asymmetry": 0.0}}}, "structure": {"cell": {"a": 3.746, "c": 14.154}, "sites": [["Zr", "4e", 0, 0, 0.1765], ["Cr", "4c", 0, 0.5, 0], ["Si", "4e", 0, 0, 0.375]], "relaxed_in": "r²SCAN", "starting_structure": "a calculated one from the Alexandria database"}, "ground_state": {"method": "r²SCAN", "program": "dft", "energy_above_hull_meV_per_atom": 15, "magnetic_order": "antiferromagnetic"}, "notes_on_the_results": {"notes": ["At Cr, a coarser mesh of k-points changes the gradient by 8%.", "By Löwdin's projections, Cr's d orbitals hold 5.02 electrons, and dxy + dx²−y² − (dxz + dyz)/2 − dz² is −0.06, with z along the axis of Vzz. These counts move charge from anions to cations, so they compare only between sites with like neighbours, and to about 0.03 electron. A positive imbalance makes Vzz more positive, but uneven p orbitals, which aren't counted, often outweigh it.", "At Zr and Si, a coarser mesh of k-points may change the gradient by up to a quarter, or by 0.04 × 10²¹ V/m² where it is small.", "The remaining notes are on the crystal's structure and ground state.", "The crystal lies 15 meV per atom above another structure of this formula, one built by analogy with a form of ZrVSi, in space group P4/nmm."]}, "run_times": {"this_property": ["r²SCAN single point with electric field gradients, 2 runs (6 atoms, spin-polarised): 25 s (1,944 k-points) and 71 s (4,096 k-points) on 16 vCPUs (Intel Xeon).", "r²SCAN single point (6 atoms, 1,125 k-points, spin-polarised): 20 s on 16 vCPUs (AMD EPYC).", "Together these used 31 vCPU-minutes."]}}